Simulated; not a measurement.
{"formula": "PdPtCuIn", "space_group": "I-4m2", "property": "optical response and colour of a metal", "method": {"name": "r²SCAN", "program": "dft", "known_error": "In our tests on 21 metals, its reflectance near 633 nm missed the measured one by 4 percentage points in the median, but by 19 to 28 in copper, TiN and AuAl₂, and in an earlier test by 38 in VN."}, "notes": ["The spectrum is that of independent particles, without local fields or spin–orbit coupling. The free electrons' damping isn't calculated, but taken as 0.1 eV. The transitions between bands are smeared by 0.1 eV, and their lifetimes, which would smooth peaks and dips, are left out.", "A reflectance is a flat surface's at normal incidence, and the colour is that of its mirror reflection in daylight. They and ε are means over polarisations. The film is free-standing and has that mean ε, and the sunlight is AM1.5G. The sphere is far smaller than the wavelength, and a value for a range is a mean over photon energy.", "r²SCAN puts the filled d bands of Cu too high, so any transitions from them begin too low, in a true metal by some tenths of an eV.", "The lowest plasmon is taken as the first energy at which ε₁ rises through zero with an ε₂ under 2, or under 5 if that zero is sharp."], "values": {"unscreened_plasma_energy_of_free_electrons_eV": 6.85, "least_unscreened_plasma_energy_over_polarisations_eV": 5.89, "polarisation_of_plasmon_and_onset": "along c", "lowest_plasmon_eV": null, "interband_onset_eV": null, "reflectance_percent": {"450 nm": 54, "550 nm": 57, "633 nm": 59, "650 nm": 60}, "permittivity_at_633_nm": {"ε1": -5.1, "ε2": 16}, "interband_ε2": {"0.5 eV": 34, "0.75 eV": 17, "1 eV": 15, "1.25 eV": 15, "1.5 eV": 16, "2 eV": 15, "3 eV": 9.0, "5 eV": 5.9}, "plasmonic_quality_−ε1/ε2_at_633_nm": 0.33, "colour_CIELAB": {"L*": 80, "a*": 1, "b*": 3, "C*": 3}, "sunlight_absorbed_by_an_opaque_piece_percent": 34, "daylight_through_a_10_nm_film_percent": 29, "width_of_hyperbolic_range_eV": 0.0, "absorption_of_a_small_sphere_in_water_um2_per_um3": {"400 to 700 nm": 21, "700 to 1350 nm": 5.4}, "mean_interband_ε2_from_800_to_2500_nm": 18}, "structure": {"cell": {"a": 4.099, "c": 7.293}, "sites": [["Pd", "2a", 0, 0, 0], ["Pt", "2b", 0, 0, 0.5], ["Cu", "2c", 0, 0.5, 0.25], ["In", "2d", 0, 0.5, 0.75]], "relaxed_in": "r²SCAN", "starting_structure": "a calculated one from the Open Quantum Materials Database"}, "ground_state": {"method": "r²SCAN", "program": "dft", "energy_above_hull_meV_per_atom": 0, "magnetic_order": "none"}, "notes_on_the_results": {"notes": ["The free electrons' plasma energy is 6.85 eV (5.9 across c and 8.5 along c). The plasmon is given for light polarised along c, where the crystal conducts best. That polarisation's ε₁ first rises through zero at 4.91 eV, but with an ε₂ of 5.9 that is too damped to count as a plasmon. That polarisation has no plasmon up to 24 eV.", "Up to 8 eV, the mean ε₂ of the transitions between bands has a local peak of 34 at 0.4 eV. For light polarised along c, the ε₂ of the transitions between bands is already over 1 at 0.3 eV, the lowest energy that is looked at, so no onset is given.", "At 633 nm, by axis, ε is −3.0 + 18i across c and −9.3 + 11i along c. Depending on the polarisation, it reflects 55% across c and 66% along c, a contrast of 10 points by the unrounded values.", "The absorption of a small sphere of it in water has no strong, clear peak between 0.5 and 5 eV, but rises to 64 μm² per μm³ by 5 eV. The sphere's plasmon needs ε₁ near −3.5 and a small ε₂.", "From 6.30 eV to 7.75 eV, ε₁ is negative for one polarisation and positive for another, and that is the widest of several such stretches. But to count as hyperbolic it has to be larger in size than ε₂ in both, and no such range is 0.05 eV wide. Within that stretch it comes nearest at 7.48 eV, where ε is 0.50 + 4.7i across c and −0.41 + 4.1i along c."]}, "run_times": {"this_property": ["r²SCAN single point with independent-particle optics (4 atoms, 972 k-points, 30 empty bands): 7.2 min on 4 vCPUs (AMD EPYC)."]}}